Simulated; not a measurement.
{"formula": "LaYIrPd", "space_group": "F-43m", "property": "orbital make-up of the electronic states", "method": {"name": "r²SCAN, with Löwdin's projections of the states", "program": "our DFT code", "known_error": "In our tests on 61 crystals, our DFT code and VASP agreed within 0.05 eV on a centre and 1 point on a share nine times in ten, but another choice of orbitals often changes a share by 10 to 60% of itself, and typically moves a centre by 0.1 eV, or by 0.3 for an early metal's d and 0.7 for a metal's p."}, "notes": ["Our DFT code projects the states on free atoms' orbitals, made orthogonal by Löwdin's method, and our own script averages over energy, so counts and shares are approximate.", "A shell's centre is the mean energy of the middle 80% of its filled states, over all its element's atoms, and its marks are the means around their 10% and 90% points. Its count includes its share of the bonds, so a formally empty shell has one too.", "Energies are from the Fermi level, and states are counted down to −12 eV, or −17 for La 5d and Y 4d. A shell may have gaps between its marks, so its centre is a mean and needn't be a level. Weight in a distant band can pull a mark far out, and the centre too.", "Densities of states are of both spins, and are converged to about 5%, except beside narrow peaks and in dips. Those at the Fermi level are averaged over about 0.1 eV, so beside a steep edge they take in its tail.", "The rest of the states lies in shells that aren't named, such as most elements' outer s, or in no orbital, as between the atoms. Most metals' empty p shells aren't projected on, so their neighbours' counts and shares take in part of that weight.", "The d shells of La and Y are wide enough to take in part of the neighbours' states, so their weight in the filled states and at the Fermi level can be too high.", "The f shell of La is empty in the free atom, so its count is mixed in from other states, and its weight in the filled states and at the Fermi level depends much on the projection.", "These states are calculated without spin–orbit coupling, which would split Ir 5d."], "values": {"filled_shells": {"La 5d": {"electrons_per_atom": 2.3, "centre_eV": -2.89, "lower_mark_eV": -4.4, "upper_mark_eV": -0.6}, "La 4f": {"electrons_per_atom": 0.2, "centre_eV": -2.41, "lower_mark_eV": -3.8, "upper_mark_eV": -0.7}, "Y 4d": {"electrons_per_atom": 1.9, "centre_eV": -2.7, "lower_mark_eV": -4.9, "upper_mark_eV": -0.7}, "Ir 5d": {"electrons_per_atom": 8.1, "centre_eV": -2.49, "lower_mark_eV": -3.7, "upper_mark_eV": -1.5}, "Pd 4d": {"electrons_per_atom": 9.3, "centre_eV": -3.38, "lower_mark_eV": -4.1, "upper_mark_eV": -2.1}}, "states_at_the_fermi_level_per_eV_per_atom": 0.56, "mean_states_per_eV_per_atom_in_ranges_from_the_fermi_level": {"−1.5 to 0 eV": 0.44, "−0.3 to 0 eV": 0.49, "0 to 0.3 eV": 0.63, "0 to 1.5 eV": 0.79}, "shares_at_the_fermi_level_percent": {"La 5d": 26, "Ir 5d": 20, "Y 4d": 19, "Pd 4d": 7, "La 4f": 3, "the rest": 24}, "states_at_the_fermi_level_per_eV_per_atom_of_its_element": {"La 5d": 0.58, "La 4f": 0.065, "Y 4d": 0.43, "Ir 5d": 0.44, "Pd 4d": 0.16}}, "structure": {"cell": {"a": 7.079}, "sites": [["La", "4a", 0, 0, 0], ["Y", "4b", 0.5, 0.5, 0.5], ["Ir", "4c", 0.25, 0.25, 0.25], ["Pd", "4d", 0.75, 0.75, 0.75]], "relaxed_in": "r²SCAN", "starting_structure": "a calculated one from the Alexandria database"}, "ground_state": {"method": "r²SCAN", "program": "our DFT code", "energy_above_hull_meV_per_atom": 91, "magnetic_order": "none"}, "notes_on_the_results": {"notes": ["Within 1.5 eV of the Fermi level the density of states, per eV and atom and averaged over about 0.1 eV, is highest (1.11) at +1.35 eV. Within 1.5 eV of the Fermi level it is lowest (0.13) at −0.60 eV."]}, "run_times": {"this_property": ["Our DFT code, r²SCAN single point with density of states (4 atoms, 9×9×9 k-mesh, 16×16×16 k-mesh for the density of states): 16 s on 4 vCPUs (AMD EPYC)."]}}